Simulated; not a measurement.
{"formula": "TiS3", "space_group": "P2_1/m", "property": "the band gap in LAK, TASK, mTASK or HLE17, semilocal stand-ins for a hybrid", "method": {"name": "a meta-GGA made for gaps, starting from the crystal as relaxed in r²SCAN+rVV10", "program": "VASP 6.6.1", "settings": {"functional": "TASK"}, "run_in": "TASK", "in_general": "Each meta-GGA is self-consistent on the ground state's structure and magnetic order, without spin–orbit coupling. In our tests against measured gaps, mean errors for s–p semiconductors and wide-gap insulators were: TASK +0.1 and −0.5 eV, mTASK +0.4 and +0.5, LAK −0.2 and −2.4, HLE17 −0.3 and −1.7, and r²SCAN −0.6 and −2.5. All were low for oxides with empty d shells, and TASK averaged −0.7 in oxides and fluorides. VASP gives the levels, and our own scripts find the band edges. Any check in GPAW calls Libxc through a wrapper of our own for LAK and HLE17, and makes some of its PAW files afresh."}, "values": {"band_gap_in_TASK_in_eV": 0.73, "excess_of_the_least_direct_gap_over_the_band_gap_in_TASK_in_eV": 0.02}, "structure": {"cell": {"a": 4.996, "b": 3.402, "c": 8.818, "beta": 97.44}, "sites": [["Ti", "2e", 0.2155, 0.25, 0.3476], ["S", "2e", 0.0293, 0.25, 0.822], ["S", "2e", 0.6227, 0.25, 0.8254], ["S", "2e", 0.7381, 0.25, 0.4498]], "relaxed_in": "r²SCAN+rVV10", "starting_structure": "a measured one from the Crystallography Open Database"}, "notes_on_the_results": {"notes": ["Band gap in TASK, by VASP, on the structure that r²SCAN+rVV10 gave: 0.73 eV, indirect, from Γ to the zone-boundary point k = (0, 0, 0.5). The least direct gap is 0.75 eV, at the zone-boundary point k = (0, 0, 0.5). Here k is in the reciprocal axes of the conventional cell.", "Band gap in r²SCAN+rVV10 itself, by our DFT code in the ground state: 0.48 eV, indirect, from Γ to the zone-boundary point k = (0, 0, 0.5)."]}, "run_times": {"this_calculation": ["VASP, TASK ground state and band-edge search (8 atoms, 126 k-points): 4.7 min on 16 vCPUs (AMD EPYC)."]}}